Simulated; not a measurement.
{"material": "amorphous Al₇₈Hf₁₆Ta₆ oxide", "nominal_atomic_percent": {"Al": 29.55, "Hf": 6.06, "O": 62.12, "Ta": 2.27}, "how_its_cells_were_made": "The learned potential PET-MAD-S 1.6 cooled 6 melts of about 101 atoms (starting temperature 2900 to 3600 K) at 64 to 78 K/ps, with its pressure corrected to DFT's, to 45% of their starting temperature, and then to 300 K in a few ps. VASP, in r²SCAN+rVV10 without spin, then relaxed each glass's atoms and volume at 0 K. Springs kept the hot anions from pairing. So fast a quench leaves more disorder than a real glass has, and the composition may really crystallise or unmix.", "cell": "Number 6 of 6. One cell's values scatter about the glass's.", "atoms_in_the_cell": {"Al": 30, "Hf": 6, "O": 62, "Ta": 2}, "structure": {"method": "A learned potential's quench, last relaxed in r²SCAN+rVV10 by our DFT code.", "cubic_cell_side_angstrom": 10.265, "positions_angstrom": {"Al": [[0.43, 1.38, 2.1], [9.41, 6.05, 8.09], [8.98, 0.98, 4.93], [8.31, 8.69, 6.82], [2.64, 9.77, 0.87], [6.84, 6.33, 5.47], [8.0, 0.84, 1.82], [7.77, 8.99, 3.79], [3.83, 4.97, 0.57], [7.37, 6.19, 2.52], [5.53, 8.54, 7.43], [1.0, 6.96, 10.26], [3.92, 2.76, 5.06], [7.96, 7.76, 10.12], [3.25, 2.68, 2.5], [5.24, 7.76, 10.23], [3.76, 6.37, 5.78], [6.42, 3.53, 1.73], [1.14, 2.57, 4.72], [6.74, 5.15, 9.39], [3.69, 7.82, 2.64], [7.89, 3.55, 6.92], [4.53, 5.38, 3.47], [6.29, 1.13, 5.81], [9.38, 5.18, 4.46], [3.33, 9.17, 5.27], [4.97, 3.55, 7.66], [1.54, 0.99, 6.9], [0.9, 7.72, 6.47], [2.83, 9.22, 8.38]], "Hf": [[4.26, 1.88, 10.03], [9.89, 3.05, 9.21], [5.31, 0.29, 2.6], [0.06, 9.83, 9.45], [0.39, 4.5, 1.78], [7.08, 0.67, 9.01]], "O": [[6.88, 7.6, 6.72], [0.28, 1.3, 5.62], [1.88, 8.55, 9.92], [7.97, 6.36, 9.02], [8.67, 9.7, 8.19], [9.46, 7.36, 6.85], [0.16, 3.84, 4.11], [7.27, 7.27, 3.99], [8.0, 4.98, 5.53], [3.22, 6.73, 4.07], [1.33, 3.77, 8.21], [3.85, 4.82, 6.9], [9.68, 8.02, 10.25], [1.68, 1.94, 3.18], [3.52, 3.98, 3.86], [6.21, 4.89, 2.84], [9.47, 8.55, 3.06], [8.19, 2.29, 8.35], [4.15, 6.2, 1.91], [2.14, 8.72, 2.36], [6.97, 7.14, 1.14], [5.28, 5.74, 5.07], [4.68, 3.38, 1.3], [6.85, 2.0, 2.42], [6.25, 10.18, 7.14], [4.29, 8.26, 8.67], [4.36, 1.7, 3.75], [1.12, 9.19, 7.62], [5.25, 2.57, 6.13], [0.63, 1.37, 8.45], [8.64, 9.54, 5.31], [3.82, 3.81, 9.16], [0.26, 6.49, 4.72], [9.28, 1.01, 3.13], [2.22, 6.53, 6.67], [3.5, 1.04, 1.55], [5.22, 5.96, 9.84], [7.17, 9.61, 2.23], [5.85, 0.81, 0.41], [9.28, 4.38, 7.66], [4.22, 9.2, 3.73], [2.34, 3.93, 1.45], [8.91, 5.37, 2.75], [10.06, 2.67, 1.08], [8.65, 0.58, 0.19], [2.59, 5.95, 9.98], [0.96, 0.25, 0.92], [7.84, 2.08, 5.75], [3.08, 0.0, 6.69], [7.26, 4.0, 0.31], [10.13, 4.94, 10.23], [0.79, 6.48, 8.52], [6.51, 4.41, 7.76], [5.52, 2.02, 8.52], [3.09, 0.38, 9.43], [4.37, 8.77, 1.19], [2.41, 2.44, 5.93], [6.47, 0.1, 4.41], [6.61, 8.69, 9.39], [0.95, 6.53, 1.81], [4.35, 8.04, 6.17], [1.59, 8.66, 5.03]], "Ta": [[2.39, 5.21, 8.22], [0.79, 7.75, 3.36]]}}, "density": {"method": "The volume that VASP's r²SCAN+rVV10 gave after the learned potential's quench.", "known_error": "It was 4% from the measured density (root mean square) in 45 oxide glasses and dense films.", "g_per_cm3": 4.97}, "thermal_conductivity": {"method": "Calculated by the harmonic theory of Allen and Feldman, in r²SCAN+rVV10 without spin, by our plane-wave PAW DFT code. That relaxed the cell's atoms again at its volume, to 0.003 eV/Å, and found its force constants by perturbation theory, at 500 eV and Γ. They were interpolated to 4×4×4 wavevectors, with the long-ranged forces of the Born charges. A mode's diffusivity sums its couplings to the others by the heat flux, and we gave that sum's delta function a Gaussian's standard deviation of 1.4 meV, which is four spacings of the lower half of the modes. The modes have Bose–Einstein statistics, and the structure is frozen at every temperature. Anharmonicity, the long free paths of sound waves, any electrons' heat and a film's interfaces are left out.", "known_error": "It usually reads low, and it failed its check on films. For about 55 bulk oxide glasses at room temperature, it gave a median 0.8 of the measured value, and 0.65 to 1.1 for eight in ten. About a quarter of those were measured as diffusivities, which we multiplied by our own heat capacities. For 19 oxide and nitride films the median was 0.8 too, but that range was 0.5 to 1.6, and it predicted the changes between one laboratory's films no better than assuming none. In–Zn and In–Ga–Zn oxides read 0.45 to 0.75, and no oxide of Hf or Zr could be checked. Other temperatures are nearly unchecked, and the cold values can be much lower still, as Si₃N₄'s was at 100 K.", "at_300_k_w_per_m_k": 1.23, "along_x_y_and_z_at_300_k_w_per_m_k": [1.27, 1.2, 1.2], "by_temperature_w_per_m_k": {"100 K": 0.458, "150 K": 0.729, "200 K": 0.944, "250 K": 1.11, "300 K": 1.23, "400 K": 1.38, "500 K": 1.47, "600 K": 1.53}}, "dielectric_response": {"method": "Perturbation theory in r²SCAN+rVV10 by our DFT code, on a shifted 2×2×2 mesh, with the ions' part from the harmonic modes at Γ. One soft mode can dominate that part in a cell.", "known_error": "These weren't themselves checked against measurements. In 356 oxide cells both constants were a median 2% above those of a method in VASP, whose static constant erred by about 25% against measured oxides. That one was 1.6 to 1.8 times too high for five of nine films with much La or Zr, and only 0.4 to 0.6 of the four highest measured constants, those of Nb₂O₅, SrTa₂O₆, LaLuO₃ and a bismuth borate.", "electronic_dielectric_constant": 3.26, "static_dielectric_constant": 13.3, "mean_born_charges_e": {"Al": 2.88, "Hf": 4.63, "O": -2.0, "Ta": 4.88}}, "run_times": ["r²SCAN+rVV10 relaxation, perturbation theory with a field and Allen–Feldman sums in our DFT code (100 atoms): 390 s on 16 vCPUs (AMD EPYC)."]}